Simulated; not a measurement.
{"formula": "C5H10BrN3O", "space_group": "P-1", "property": "band gap", "method": {"name": "HSE06, without phonons or spin–orbit coupling, but for the values that name the coupling", "program": "dft", "known_error": ""}, "notes": ["Coordinates of k are in the reciprocal axes of the conventional cell."], "caution": "The crystal's structure or ground state is in some doubt; see the notes after the results.", "values": {"band_gap_eV": 3.48, "gap_type": "direct", "valence_top_at": "zone-boundary point k = (0.5, 0, 0)", "conduction_bottom_at": "zone-boundary point k = (0.5, 0, 0)", "least_direct_gap_eV": 3.48, "band_gap_with_spin_orbit_eV": 3.48}, "structure": {"cell": {"a": 8.177, "b": 6.759, "c": 7.99, "alpha": 98.63, "beta": 109.53, "gamma": 104.78}, "sites": [["C", "2i", -0.0113, 0.2104, 0.308], ["C", "2i", -0.0179, 0.2698, 0.6589], ["C", "2i", 0.1819, 0.7917, 0.4948], ["C", "2i", 0.175, 0.8207, 0.6675], ["C", "2i", 0.152, 0.2747, 0.4631], ["H", "2i", 0.0067, 0.8182, 0.8269], ["H", "2i", 0.1221, 0.7054, 0.1452], ["H", "2i", 0.1161, 0.3642, 0.9385], ["H", "2i", 0.3098, 0.8171, 0.4758], ["H", "2i", 0.3021, 0.8706, 0.7876], ["H", "2i", 0.353, 1.0196, 0.1147], ["H", "2i", 0.2623, 0.3433, 0.7443], ["H", "2i", 0.414, 0.2308, 0.0658], ["H", "2i", 0.3286, 0.2721, 0.3345], ["H", "2i", 0.4277, 0.3348, 0.5745], ["O", "2i", 0.3333, 0.1561, 0.1183], ["N", "2i", -0.0073, 0.2941, 0.8321], ["N", "2i", 0.1422, 0.3018, 0.6323], ["N", "2i", 0.3187, 0.3166, 0.4581], ["Br", "2i", 0.4027, 0.6876, 0.1139]], "relaxed_in": "r²SCAN+rVV10", "starting_structure": "a measured one from the Crystallography Open Database"}, "ground_state": {"method": "r²SCAN+rVV10", "program": "dft", "energy_above_hull_meV_per_atom": 110, "band_gap_eV": 2.76, "magnetic_order": "none"}, "notes_on_the_results": {"notes": ["The valence bands are as high at a point near k = (0.31, −0.03, 0.18), to within 0.01 eV.", "Spin–orbit coupling doesn't change the gap in r²SCAN on this structure, and so is taken not to change HSE06's.", "The remaining notes are on the crystal's structure and ground state.", "The crystal's relaxation moved far from the starting structure.", "Its cell's a ends 15% longer than in the measured structure from which it began, which is beyond the usual error."]}, "run_times": {"this_property": ["HSE06 single point with band energies (40 atoms, 36 k-points, bands at 8 k-points): 29 s on 32 vCPUs (Intel Xeon).", "r²SCAN single point, 2 runs (40 atoms): 8 s (36 k-points) and 8 s (112 k-points) on 16 vCPUs (AMD EPYC).", "r²SCAN single point with band energies, 3 runs (40 atoms, 36 k-points): from 10 s (bands at 45 k-points) to 18 s (bands at 125 k-points) on 16 vCPUs, summing to 41 s.", "r²SCAN+SOC single point with band energies (40 atoms, 36 k-points, with a search for the band edges over many further k-points): 16 s on 16 vCPUs (AMD EPYC).", "Together these used 35 vCPU-minutes.", "Of these, the runs added for a study of the band edges with spin–orbit coupling (methods run: r²SCAN, r²SCAN+SOC) used 19 vCPU-minutes.", "A calculation may also rest on runs that weren't added for it."]}}